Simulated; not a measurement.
{"formula": "SrCuP2O7", "space_group": "P2_1/c", "property": "phonon spectrum", "method": {"name": "harmonic phonons by finite displacements in r²SCAN", "program": "The DFT code for the forces and phonopy 4.13 for the interpolation, with our own scripts for the force constants and sums", "known_error": "In our tests of r²SCAN on magnetic insulators, mostly with a U, the highest optical frequency at Γ, without any longitudinal shift, was typically 1% from the measured one and at worst 35% (17 crystals), and the entropy, which lacks the spins' part, up to 22% too low (4)."}, "notes": ["The force constants are from frozen waves at 8 distinct wavevectors, on a superlattice that is at least 10 Å across.", "The LO–TO splitting is from Born charges and ε∞ found by perturbation theory with PBEsol+U, on the crystal as relaxed in PBEsol+U, with a U of 7 eV on Cu, so the longitudinal modes and the highest frequency are less sure than the rest.", "The optical frequencies at Γ are without the shift of the longitudinal modes.", "The sums over the modes are given whether or not the crystal survives to each temperature, and leave out anharmonicity, thermal expansion and the spins' part.", "An instability between the calculated wavevectors could be missed, as could a weak one to a uniform strain.", "The Debye temperature is that of a Debye spectrum with the same mean frequency, and can lie far from the usual one, which rests on the sound waves.", "The dispersion's lines are in the reciprocal axes of the conventional cell, and run from Γ up to the wave that doubles the primitive cell. A point with * is interpolated, which is least sure for the lowest branches, and can make a real mode imaginary. At ζ = 0 the longitudinal modes have their shift for that direction. Only the lowest and the highest modes are listed, and … stands for the rest.", "Wavevectors q are in the reciprocal axes of the conventional cell.", "The remaining notes are on the crystal's structure and ground state.", "r²SCAN can choose the wrong magnetic order, or give one to a crystal that really has none."], "caution": "The crystal's structure or ground state is in some doubt; see the notes after the results.", "values": {"has_imaginary_modes": false, "highest_frequency_cm-1": 1208, "optical_frequencies_at_gamma_cm-1": [66, 78, 90, 95, 99, 101, 104, 108, 110, 116, 117, 118, 124, 125, 125, 131, 133, 134, 135, 138, 144, 150, 153, 153, 161, 161, 163, 167, 172, 177, 180, 181, 182, 188, 192, 198, 203, 203, 210, 214, 217, 217, 229, 239, 240, 248, 253, 261, 263, 279, 293, 299, 303, 315, 321, 327, 332, 338, 339, 350, 359, 366, 371, 381, 386, 391, 394, 409, 410, 419, 423, 434, 438, 491, 494, 498, 500, 506, 516, 526, 528, 529, 530, 534, 535, 549, 553, 554, 567, 583, 588, 590, 591, 620, 626, 632, 634, 734, 735, 755, 758, 919, 921, 928, 941, 987, 991, 995, 997, 1008, 1010, 1010, 1013, 1032, 1033, 1039, 1050, 1077, 1083, 1099, 1107, 1138, 1141, 1144, 1157, 1158, 1168, 1172, 1193], "highest_longitudinal_frequency_at_gamma_cm-1": 1208, "frequencies_at_zone_boundary_cm-1": {"q = (0, 0, 1/2)": [40, 40, 46, 46, 70, 70, 99, 99, 101, 101, 110, 110, 117, 117, 122, 122, 128, 128, 134, 134, 140, 140, 141, 141, 148, 148, 158, 158, 158, 158, 172, 172, 180, 180, 180, 180, 195, 195, 198, 198, 206, 206, 218, 218, 226, 226, 239, 239, 248, 248, 271, 271, 289, 289, 299, 299, 320, 320, 326, 326, 343, 343, 355, 355, 366, 366, 385, 385, 393, 393, 409, 409, 421, 421, 436, 436, 494, 494, 498, 498, 520, 520, 528, 528, 532, 532, 538, 538, 554, 554, 562, 562, 586, 586, 590, 590, 623, 623, 633, 633, 736, 736, 757, 757, 925, 925, 938, 938, 989, 989, 997, 997, 1009, 1009, 1020, 1020, 1037, 1037, 1052, 1052, 1080, 1080, 1103, 1103, 1139, 1139, 1157, 1157, 1169, 1169, 1192, 1192], "q = (0, 1/2, 0)": [51, 51, 68, 68, 89, 89, 95, 95, 101, 101, 109, 109, 117, 117, 122, 122, 128, 128, 136, 136, 144, 144, 144, 144, 149, 149, 155, 155, 160, 160, 172, 172, 172, 172, 179, 179, 194, 194, 198, 198, 207, 207, 214, 214, 227, 227, 236, 236, 250, 250, 275, 275, 286, 286, 296, 296, 299, 299, 321, 321, 349, 349, 359, 359, 371, 371, 378, 378, 394, 394, 404, 404, 433, 433, 438, 438, 489, 489, 496, 496, 511, 511, 532, 532, 540, 540, 544, 544, 560, 560, 569, 569, 585, 585, 590, 590, 619, 619, 625, 625, 742, 742, 755, 755, 918, 918, 950, 950, 987, 987, 998, 998, 1012, 1012, 1017, 1017, 1028, 1028, 1052, 1052, 1089, 1089, 1110, 1110, 1138, 1138, 1148, 1148, 1178, 1178, 1189, 1189], "q = (0, 1/2, 1/2)": [60, 60, 71, 71, 82, 82, 92, 92, 103, 103, 113, 113, 120, 120, 121, 121, 131, 131, 133, 133, 134, 134, 145, 145, 150, 150, 152, 152, 162, 162, 162, 162, 175, 175, 188, 188, 192, 192, 198, 198, 208, 208, 214, 214, 229, 229, 236, 236, 253, 253, 265, 265, 288, 288, 296, 296, 303, 303, 322, 322, 348, 348, 359, 359, 372, 372, 378, 378, 394, 394, 404, 404, 433, 433, 438, 438, 490, 490, 494, 494, 513, 513, 535, 535, 538, 538, 544, 544, 560, 560, 567, 567, 585, 585, 589, 589, 622, 622, 623, 623, 742, 742, 755, 755, 920, 920, 946, 946, 988, 988, 996, 996, 1016, 1016, 1021, 1021, 1025, 1025, 1052, 1052, 1091, 1091, 1106, 1106, 1138, 1138, 1148, 1148, 1184, 1184, 1185, 1185], "q = (1/2, 0, 0)": [61, 75, 76, 83, 85, 88, 94, 97, 98, 106, 109, 110, 110, 114, 117, 117, 118, 129, 129, 133, 134, 143, 144, 146, 157, 158, 159, 161, 164, 171, 177, 185, 186, 188, 189, 192, 193, 197, 202, 206, 215, 216, 221, 221, 228, 229, 232, 235, 248, 250, 257, 275, 276, 283, 291, 305, 308, 318, 324, 329, 330, 343, 356, 359, 364, 375, 378, 383, 389, 394, 408, 413, 430, 430, 434, 434, 491, 494, 496, 505, 514, 515, 516, 522, 532, 535, 536, 538, 547, 555, 555, 557, 587, 591, 595, 595, 621, 624, 625, 628, 740, 742, 747, 750, 919, 922, 923, 924, 992, 992, 993, 993, 1014, 1015, 1017, 1019, 1023, 1027, 1054, 1072, 1080, 1084, 1101, 1105, 1139, 1144, 1160, 1165, 1167, 1185, 1194, 1197], "q = (1/2, 1/2, 0)": [67, 67, 84, 84, 93, 93, 97, 97, 102, 102, 112, 112, 120, 120, 121, 121, 128, 128, 139, 139, 143, 143, 146, 146, 156, 156, 160, 160, 167, 167, 168, 168, 176, 176, 192, 192, 197, 197, 209, 209, 210, 210, 220, 220, 227, 227, 234, 234, 248, 248, 270, 270, 288, 288, 294, 294, 295, 295, 320, 320, 347, 347, 359, 359, 370, 370, 373, 373, 395, 395, 403, 403, 436, 436, 438, 438, 488, 488, 499, 499, 516, 516, 524, 524, 536, 536, 538, 538, 559, 559, 569, 569, 588, 588, 593, 593, 615, 615, 618, 618, 746, 746, 746, 746, 918, 918, 932, 932, 990, 990, 992, 992, 1016, 1016, 1020, 1020, 1031, 1031, 1050, 1050, 1088, 1088, 1107, 1107, 1145, 1145, 1161, 1161, 1179, 1179, 1191, 1191], "q = (1/2, 1/2, 1/2)": [71, 71, 82, 82, 92, 92, 97, 97, 108, 108, 108, 108, 120, 120, 124, 124, 129, 129, 137, 137, 140, 140, 146, 146, 154, 154, 159, 159, 159, 159, 171, 171, 177, 177, 196, 196, 197, 197, 210, 210, 211, 211, 218, 218, 227, 227, 233, 233, 256, 256, 256, 256, 286, 286, 295, 295, 308, 308, 314, 314, 352, 352, 355, 355, 369, 369, 373, 373, 393, 393, 405, 405, 437, 437, 437, 437, 491, 491, 496, 496, 518, 518, 524, 524, 537, 537, 538, 538, 560, 560, 567, 567, 590, 590, 592, 592, 615, 615, 618, 618, 746, 746, 746, 746, 918, 918, 932, 932, 990, 990, 991, 991, 1018, 1018, 1019, 1019, 1032, 1032, 1050, 1050, 1091, 1091, 1103, 1103, 1149, 1149, 1158, 1158, 1183, 1183, 1188, 1188], "q = (1/2, 0, 1/2)": [71, 71, 82, 82, 83, 83, 97, 97, 98, 98, 111, 111, 115, 115, 119, 119, 126, 126, 131, 131, 135, 135, 149, 149, 153, 153, 159, 159, 168, 168, 178, 178, 182, 182, 188, 188, 198, 198, 207, 207, 213, 213, 221, 221, 232, 232, 236, 236, 243, 243, 266, 266, 284, 284, 295, 295, 310, 310, 330, 330, 344, 344, 350, 350, 369, 369, 384, 384, 388, 388, 409, 409, 431, 431, 435, 435, 494, 494, 499, 499, 513, 513, 520, 520, 533, 533, 540, 540, 548, 548, 558, 558, 589, 589, 596, 596, 622, 622, 628, 628, 741, 741, 749, 749, 921, 921, 924, 924, 992, 992, 994, 994, 1015, 1015, 1018, 1018, 1025, 1025, 1062, 1062, 1082, 1082, 1104, 1104, 1142, 1142, 1161, 1161, 1178, 1178, 1196, 1196]}, "dispersion_cm-1": {"(ζ, 0, 0)": {"ζ = 0": [0, 0, 0, 66, 78, 90, 95, 99, 101, 104, 108, 110, 116, 117, 118, 124, 125, "…", 1157, 1158, 1168, 1193, 1208], "ζ = 1/4*": [44, 51, 68, 73, 75, 84, 92, 98, 101, 102, 110, 112, 113, 117, 120, "…", 1163, 1167, 1170, 1191, 1204], "ζ = 1/2": [61, 75, 76, 83, 85, 88, 94, 97, 98, 106, 109, 109, 110, 114, 117, "…", 1165, 1167, 1185, 1194, 1197]}, "(0, ζ, 0)": {"ζ = 0": [0, 0, 0, 66, 78, 91, 95, 99, 103, 108, 110, 112, 116, 117, 118, 125, 125, "…", 1158, 1168, 1172, 1181, 1199], "ζ = 1/4*": [26, 39, 58, 73, 81, 83, 84, 99, 106, 107, 107, 112, 117, 119, 125, "…", 1154, 1172, 1179, 1181, 1196], "ζ = 1/2": [51, 51, 68, 68, 89, 89, 95, 95, 101, 101, 109, 109, 117, 117, 122, 122, 128, 128, 136, 136, 144, 144, 144, 144, 149, 149, 155, 155, 160, 160, "…", 1110, 1110, 1138, 1138, 1148, 1148, 1178, 1178, 1189, 1189]}, "(0, 0, ζ)": {"ζ = 0": [0, 0, 0, 66, 78, 90, 95, 99, 101, 104, 108, 110, 116, 117, 124, 125, 125, "…", 1158, 1168, 1169, 1189, 1193], "ζ = 1/4*": [21, 23, 37, 58, 65, 94, 96, 98, 100, 102, 107, 112, 113, 116, 123, "…", 1157, 1169, 1170, 1190, 1193], "ζ = 1/2": [40, 40, 46, 46, 70, 70, 99, 99, 101, 101, 110, 110, 117, 117, 122, 122, 128, 128, 134, 134, 140, 140, 141, 141, 148, 148, 158, 158, 158, 158, "…", 1103, 1103, 1139, 1139, 1157, 1157, 1169, 1169, 1192, 1192]}}, "density_of_states": {"bin_width_cm-1": 100, "percent_of_modes": [6, 23, 13, 11, 7, 12, 3, 3, 0, 6, 8, 7, 0]}, "mean_frequency_cm-1": 476, "mean_frequency_by_element_cm-1": {"Sr": 129, "Cu": 201, "P": 638, "O": 518}, "debye_temperature_of_the_mean_frequency_K": 913, "widest_gap_cm-1": 160, "branch_groups": [{"branches": 72, "range_cm-1": [0, 413], "kinetic_energy_percent": {"O": 56, "Sr": 17, "Cu": 16, "P": 11}}, {"branches": 4, "range_cm-1": [419, 440], "kinetic_energy_percent": {"O": 86, "P": 10}}, {"branches": 16, "range_cm-1": [488, 571], "kinetic_energy_percent": {"O": 78, "P": 21}}, {"branches": 4, "range_cm-1": [582, 596], "kinetic_energy_percent": {"O": 79, "P": 19}}, {"branches": 4, "range_cm-1": [615, 635], "kinetic_energy_percent": {"O": 76, "P": 22}}, {"branches": 4, "range_cm-1": [734, 758], "kinetic_energy_percent": {"O": 55, "P": 44}}, {"branches": 4, "range_cm-1": [918, 955], "kinetic_energy_percent": {"O": 79, "P": 21}}, {"branches": 24, "range_cm-1": [987, 1208], "kinetic_energy_percent": {"O": 68, "P": 32}}], "zero_point_energy_meV_per_atom": 88.5, "vibrational_free_energy_meV_per_atom": {"50 K": 88, "100 K": 87, "200 K": 78, "298 K": 63, "600 K": -14, "1000 K": -169}, "vibrational_entropy_J_per_K_mol_atoms": {"50 K": 1.2, "100 K": 4.6, "200 K": 11.7, "298 K": 17.6, "600 K": 31.1, "1000 K": 42.7}, "isochoric_heat_capacity_J_per_K_mol_atoms": {"50 K": 2.8, "100 K": 7.3, "200 K": 13.1, "298 K": 16.6, "600 K": 21.6, "1000 K": 23.6}, "isochoric_specific_heat_at_298_K_J_per_g_K": 0.561, "mean_on_site_force_constant_N_per_m": {"Sr": 102, "Cu": 201, "P": 1003, "O": 356}, "rms_displacement_along_one_axis_at_298_K_Å": {"Sr": 0.09, "Cu": 0.084, "P": 0.072, "O": 0.095}, "rms_displacement_along_one_axis_at_0_K_Å": {"Sr": 0.042, "Cu": 0.042, "P": 0.04, "O": 0.058}, "rms_displacement_by_axis_at_298_K_Å": {"Sr": {"a": 0.084, "b": 0.09, "c": 0.091}, "Cu": {"a": 0.095, "b": 0.073, "c": 0.076}, "P": {"a": 0.077, "b": 0.07, "c": 0.069}, "O": {"a": 0.1, "b": 0.091, "c": 0.092}}}, "structure": {"cell": {"a": 5.417, "b": 8.116, "c": 13.504, "beta": 112.93}, "sites": [["Sr", "4e", 0.006, 0.1534, 0.218], ["Cu", "4e", 0.3241, 0.6451, 0.6137], ["P", "4e", 0.331, 0.1928, 0.0115], ["P", "4e", 0.404, 0.0377, 0.6597], ["O", "4e", 0.119, 0.1736, 0.9], ["O", "4e", 0.1757, 0.0606, 0.6957], ["O", "4e", 0.2747, 0.0939, 0.0978], ["O", "4e", 0.3165, 0.1166, 0.5424], ["O", "4e", 0.3381, 0.6253, 0.7663], ["O", "4e", 0.3793, 0.6628, 0.4778], ["O", "4e", 0.4784, 0.6401, 0.1504]], "relaxed_in": "r²SCAN", "starting_structure": "a measured one from the Crystallography Open Database"}, "ground_state": {"method": "r²SCAN", "program": "dft", "energy_above_hull_meV_per_atom": 0, "magnetic_order": "antiferromagnetic"}, "notes_on_the_results": {"notes": ["The zone's boundary is listed only where a wave doubles the cell. The softest mode there has 34% of its kinetic energy on Sr, 32% on O, 17% on Cu and 17% on P, and moves the atoms mostly along b. Sr moves furthest.", "The forces are those of its calculated antiferromagnetic order at 0 K.", "The remaining notes are on the crystal's structure and ground state.", "Without a U, the gap in r²SCAN of a compound with moments on an open d shell can be several times too narrow."]}, "run_times": {"this_property": ["r²SCAN single point, 301 runs (spin-polarised): from 42 s (44 atoms, 48 k-points) to 3.2 min (88 atoms, 24 k-points) on 16 vCPUs, summing to 8.8 h.", "PBEsol+U single point, 3 runs (44 atoms, spin-polarised): from 21 s (24 k-points) to 60 s (72 k-points) on 16 vCPUs (AMD EPYC), summing to 1.8 min.", "PBEsol+U search for the lowest filling of the orbitals (44 atoms, 6 k-points, spin-polarised, light settings): 47 s on 4 vCPUs (AMD EPYC).", "PBEsol+U relaxation (44 atoms, 24 k-points, spin-polarised, 7 steps): 44 s on 16 vCPUs (AMD EPYC).", "PBEsol+U single point with band energies, 2 runs (44 atoms, 72 k-points, spin-polarised): 63 s (bands at 30 k-points) and 88 s (bands at 72 k-points) on 16 vCPUs (AMD EPYC).", "PBEsol+U DFPT permittivity and Born charges with their ground state (44 atoms, 30 k-points, further k-points of its own for the field's response, spin-polarised): 3.3 min on 16 vCPUs (AMD EPYC).", "phonopy, phonon spectrum and thermal properties from given force constants (44 atoms): 13 s on 4 vCPUs (AMD EPYC).", "phonopy, phonon density of states from given force constants (44 atoms): 6 s on 4 vCPUs (AMD EPYC).", "phonopy, phonon dispersion from given force constants (44 atoms): 2 s on 4 vCPUs (AMD EPYC).", "Together these used 144 vCPU-hours."]}}